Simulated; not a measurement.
{"formula": "Sr3Al4Sn2", "space_group": "P-62m", "property": "Mössbauer parameters", "of": {"nucleus": "119Sn"}, "method": {"name": "r²SCAN", "program": "dft", "known_error": "In our tests its isomer shifts missed 27 measured ones by 0.12 mm/s on average, and its splittings were typically a quarter off, and too large for tin(II)."}, "notes": ["The parameters are for atoms at rest. Velocities are for the γ ray of 23.87 keV. The splitting has the sign of eQVzz, for the excited level's tabulated quadrupole moment Q of −132 mb (Stone, IAEA, INDC(NDS)-0833, 2021).", "The isomer shift is against CaSnO₃ or SnO₂, from the density at the nucleus by a straight line that is fitted to the measured shifts of 27 sites. How well it ranks similar crystals hasn't been tested.", "Spin–orbit coupling is left out, which can move the gradients at and beside Sn. In our tests it moved some heavy elements' by next to nothing, and Bi's in Bi₂Se₃ by over half."], "structure": {"cell": {"a": 7.551, "c": 4.846}, "sites": [["Sr", "3f", 0.4185, 0, 0], ["Al", "1a", 0, 0, 0], ["Al", "3g", 0.7788, 0, 0.5], ["Sn", "2d", "1/3", "2/3", 0.5]], "relaxed_in": "r²SCAN", "starting_structure": "a calculated one from the Alexandria database"}, "values": {"sites": {"Sn": {"isomer_shift_mm_per_s": 2.05, "quadrupole_splitting_mm_per_s": 2.12, "Vzz_1e21_V_per_m2": -25.6, "asymmetry": 0, "Vzz_axis": "along c"}}}, "ground_state": {"method": "r²SCAN", "program": "dft", "energy_above_hull_meV_per_atom": 104, "magnetic_order": "none"}, "notes_on_the_results": {"notes": ["By Löwdin's projections, Sn's valence shell holds 1.29 s and 2.94 p electrons, of which the p orbital along the axis of Vzz holds 1.20 electrons, and the two across it 0.87 each on average. These counts move charge from anions to cations, so they compare only between sites with like neighbours, and to about 0.03 electron. In our tests such counts followed large changes of a gradient, but not always those of about 10%. In a few test crystals an s electron was worth about +3.6 mm/s of shift, and a p electron −0.4."]}, "run_times": {"this_property": ["r²SCAN single point with electric field gradients (9 atoms, 2,057 k-points): 10 s on 16 vCPUs (AMD EPYC).", "r²SCAN single point with electric field gradients (9 atoms, 1,053 k-points): 41 s on 4 vCPUs (Intel Xeon).", "r²SCAN single point (9 atoms, 539 k-points): 40 s on 4 vCPUs (Intel Xeon).", "Together these used 8.1 vCPU-minutes."]}}